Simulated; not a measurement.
{"film": "amorphous In–Ga–Zn oxide (In:Ga:Zn = 1:4:1)", "defect": "one N in place of an O", "series": "N atoms in place of O in amorphous In–Ga–Zn oxide (In:Ga:Zn = 1:4:1), from site to site", "method": "Plane-wave PAW DFT in our DFT code, at the one k-point (¼, ¼, ¼) and at the film's own fixed lattice. r²SCAN found the structures, with the middle of a smooth cutoff at 330 eV in the searches and then at 540 eV. HSE06, DD-PBE0 and HISS are single points at those structures, at 510 eV. DD-PBE0 has 1/ε∞ = 0.294 of exact exchange, by the film's calculated ε∞, and HISS is a double range-separated hybrid. An even number of electrons was relaxed without spin, and then tested for a lower magnetic state in r²SCAN, but not in the hybrids. \"HSE06, relaxed\" is no single point, but has each structure converged again in HSE06. At each charge DFT relaxed starting structures about the site. Where a first round of those gave a form of the wanted sort, with an even number of electrons, a learned potential proposed more. The lowest form of that sort was taken, which needn't be the lowest in the cell. Where hops were searched, it then settled, step by step, into any lower minimum that it reaches with its charge kept, either over less than 0.2 eV or, if that minimum is no hop away, by a way no higher than its lowest hop. The film wasn't annealed about it. At −1 it's the ion N³⁻ at the chosen O's site, or within 2.5 Å of it. At 0 that N has one hole, and at +1 it's bonded to a neighbouring O, wherever the two then lie. A lone N with two holes, or one that is bonded to several O, wasn't searched. A single hole counts as trapped if two atoms have at least 0.45 of its spin in r²SCAN, by Hirshfeld's moments. r²SCAN tends to spread a hole, and to distort the film too little about it. It may find none where a hybrid would, and the hybrids' single points may bind one too weakly. That, or a missed form, would make the correlation energy U too low. A formation energy has the Fermi level at the same method's conduction edge, counts N from ½N₂ and O from ½O₂ at rest, and has Kumagai and Oba's correction for a charge's images. A level (q/q′) is the Fermi level at which those charges' lowest forms tie. Unless they say otherwise, levels are counted from the same method's conduction edge in the perfect cell, with its atoms at rest, so a positive one is in the band. The valence edge is that cell's highest filled level, and a level under it means that the holes would rather be in the band. Two charges' forms may lie at different places, and what is calculated from both then includes the energy of that move. The edges are from a 2×2×2 mesh through Γ. Electrons that spread over more than a quarter of the atoms are the band's, and give no value. Atoms' charges and spins, lengths and harmonic wavenumbers are r²SCAN's, the last with all but the defect's own atoms held. A free energy adds the ideal gases, those atoms' modes and an O₂'s spin states, less the chosen O's three modes for each O of the film that those atoms include or replace, and no other change in the film's vibrations or edges. To see whether the glass itself had relaxed, each of r²SCAN's forms was undone and relaxed, which can miss a gain. A form one hop away wasn't, and may include one. It's the end of a hop that was recorded, and others may end lower. In, Ga and Zn count as bonded to O, F or N within 2.65, 2.35 and 2.5 Å, and to Cl within 0.35 more. Two anions are bonded within 2.1 Å, or 2.3 with Cl. A metal's count of O leaves out an added O₂. Its bond to O is broken or made if it passes that length by 0.15 Å on both sides. Coordinates are in Å from the middle of the defect's anions, or from the O that has most of a lone hole, as are a form's distances to the chosen site and to other forms. The film's change leaves out any atom that is added or taken out, with its bonds.", "film's_making": "The film is modelled by 8 cubic, periodic and stoichiometric cells of 174 atoms, with no surface and no hydrogen of their own. A learned potential cooled each from a melt, at 10 K/ps from 1,900 to 700 K, at no pressure. r²SCAN relaxed the cells to zero pressure, though a cube keeps a shear stress of about 1 GPa, and aged them: it put a vacancy (neutral, and +2) or a proton at each O, or a hydride beside each metal atom, relaxed, undid that and relaxed again, and kept any form that was over 0.04 eV lower with no O–O or metal–metal bond. A wider search can still find lower ones. A sputtered or ALD film isn't made so, and its structure may differ.", "known_errors": "At 30 sites of ten such defects in three compositions, r²SCAN's search was repeated with up to twice the starts and other random shakes. Of their 55 forms, 51 kept their energy within 0.05 eV. The other four differed by 0.3 to 0.5 eV (20 to 35% of r²SCAN's mean gap), two each way, so a search can miss a lower form. In cells four times as large, relaxed again in r²SCAN at the lower cutoff and with no new search, 55 formation energies moved by 0.13 eV, and 39 levels by 0.12 (root mean squares; both about 9% of that gap). Those of charged added O, of two holes and of two trapped electrons moved by up to 0.5. At the same structures, 16 r²SCAN levels differed in VASP by 0.04 eV, and 47 formation energies by 0.08 (root mean squares; 3 and 6% of that gap). From each method's conduction edge, 27 two-electron levels of added O, and of N, F or Cl in an O's place, lay on average 0.60 eV higher in r²SCAN than in the RPA with G₀W₀'s edge, and 0.42 higher in HSE06 (20 and 14% of G₀W₀'s gap). DD-PBE0's and HISS's differed from the RPA's by 2 and 4% of it (root mean squares).", "lab_check": "No energy or level of this defect in an amorphous film was compared with a measurement, so those and their trends with composition are unchecked. In crystals, the enthalpies of making Zn₃N₂, GaN and InN from their metals' oxides and N₂, with O₂ given off, were compared with measured ones, at 298 K and with r²SCAN's harmonic modes. HSE06's were 8% too low (0.39 eV for each N; a root mean square), which misses our bar of 0.2 eV, DD-PBE0's 8%, r²SCAN's 6% and HISS's 3%. HSE06's changes between metals were off by 22% of the measured changes, within our bar of 50%. In crystalline ZnO, the (0/−1) level's depth under the conduction edge was compared with a measured optical threshold. HSE06's was 45% too shallow (0.95 eV), which misses our bar of 0.3 eV, r²SCAN's 72%, DD-PBE0's 30% and HISS's 27%, though a threshold can overstate a level's depth. There HSE06 puts most of the neutral form's hole on N, as is observed. The level's change between oxides is unchecked. HSE06's gap of amorphous InGaZnO₄ is 21% under measured ones, and DD-PBE0's and HISS's are 8 to 9% over.", "cell": {"atoms": "In12 Ga48 Zn12 O102", "side_Å": 12.8, "film's_density_g/cm³": 5.53}, "site": "cell 8, site 73 (InGa2), an O that was chosen at random, apart from its cell's others", "that_O_in_the_perfect_film": {"its_metals_(and_how_many_O_each_has)": "Ga at 1.81 Å (4 O), Ga at 1.91 Å (5 O), In at 2.12 Å (4 O)", "Bader_charge_e": -1.31, "electron's_potential_energy_over_the_mean_at_O_eV": 0.18, "atoms_within_3.5_Å_of_it_xyz": "O 0.00 0.00 0.00; Ga -1.71 -0.27 0.53; Ga 1.32 1.00 0.96; In 1.13 -0.48 -1.73; O 1.52 2.00 -0.73; O 2.52 -0.43 0.66; O 0.73 0.54 2.65; O -2.70 0.46 -0.86; O -2.11 -2.05 0.09; O -0.71 -0.93 -2.73; O -2.11 0.99 1.85; Ga -1.91 0.43 -2.58; Zn 1.84 -2.06 1.77; O 0.16 -2.96 1.70; O 2.10 -2.32 -1.53"}, "cell's_gap_eV": {"r²SCAN": 1.56, "HSE06": 2.76, "DD-PBE0": 3.91, "HISS": 3.7, "HSE06, relaxed": 2.81}, "calculated_static_permittivity_in_the_correction": 11.9, "charges": [{"charge": "+1", "starting_structures": "33", "it_is": "N bonded to an O", "bonds": ["O–N at 1.536 Å"], "its_anions": [{"atom": "O", "its_metals_(and_how_many_O_each_has)": "Ga at 1.89 Å (4 O), Zn at 1.98 Å (4 O)", "Bader_charge_e": -0.91}, {"atom": "N", "its_metals_(and_how_many_O_each_has)": "Ga at 1.97 Å (4 O), Ga at 2.17 Å (4 O), In at 2.27 Å (4 O)", "Bader_charge_e": -0.88}], "from_the_chosen_site_Å": 1.64, "film's_change": {"furthest_move": "O by 1.04 Å", "move_over_0.5_Å": "3 O", "bonds_broken": "1 In–O, 2 Ga–O and 1 Zn–O", "bonds_made": "2 Ga–O"}, "atoms_within_3.5_Å_xyz": "O 0.13 -0.69 0.32; N -0.13 0.69 -0.32; Ga -1.02 -1.89 -0.59; Zn 1.92 -0.49 1.13; Ga -2.02 1.11 0.00; O -2.43 -0.71 -0.68; Ga 1.13 2.35 0.29; In 0.92 0.95 -2.32; O 2.56 1.13 0.15; O 0.73 2.19 2.04; O -1.61 0.24 2.64; O 2.07 -0.85 -2.26; O -0.36 -2.22 -2.26; O 0.71 2.94 -1.39; O -1.93 2.69 1.09", "its_own_atoms'_wavenumbers_cm⁻¹": [731, 647, 579, 457, 340, 263], "highest_filled_Kohn–Sham_level,_where_it's_over_the_valence_edge_and_lies_at_the_defect,_from_the_conduction_edge_eV": {"r²SCAN": -1.25, "HSE06": -2.22, "DD-PBE0": -3.32, "HISS": -3.1, "HSE06, relaxed": -2.18}, "formation_energy_eV": {"r²SCAN": 5.44, "HSE06": 5.59, "DD-PBE0": 6.1, "HISS": 6.15, "HSE06, relaxed": 5.62}, "of_which_the_images'_correction_in_r²SCAN_eV": 0.07, "to_add_for_a_free_energy_eV": {"against": "1 bar of N₂ and 0.2 bar of O₂", "100 °C": -0.06}}, {"charge": "0", "starting_structures": "8, of which 1 shared their charge with a band, or had no bond to hold it and 5 spread the hole over many atoms", "its_anions": [{"atom": "N", "its_metals_(and_how_many_O_each_has)": "Ga at 1.88 Å (3 O), Ga at 1.94 Å (4 O), In at 2.15 Å (3 O)", "Bader_charge_e": -1.14, "spin": 0.79}], "atoms_with_at_least_0.1_of_the_hole's_spin": [{"atom": "N", "its_metals_(and_how_many_O_each_has)": "Ga at 1.88 Å (3 O), Ga at 1.94 Å (4 O), In at 2.15 Å (3 O)", "Bader_charge_e": -1.14, "spin": 0.79, "is_the_defect's_own_atom": true}], "from_the_chosen_site_Å": 0.04, "film's_change": {"furthest_move": "In by 0.12 Å"}, "atoms_within_3.5_Å_xyz": "N 0.00 0.00 0.00; Ga -1.77 -0.27 0.57; Ga 1.31 1.04 0.99; In 1.06 -0.50 -1.81; O 1.49 2.08 -0.70; O 2.52 -0.41 0.80; O 0.69 0.61 2.69; O -2.73 0.48 -0.85; O -2.18 -2.05 0.12; O -2.19 1.00 1.89; O -0.79 -0.92 -2.81; Ga -1.96 0.45 -2.58; Zn 1.84 -2.05 1.82; O 0.13 -2.87 1.70; O 2.09 -2.30 -1.52", "formation_energy_eV": {"r²SCAN": 4.61, "HSE06": 4.65, "DD-PBE0": 4.65, "HISS": 4.71, "HSE06, relaxed": 4.65}}, {"charge": "−1", "starting_structures": "25", "it_is": "a nitride ion", "its_anions": [{"atom": "N", "its_metals_(and_how_many_O_each_has)": "Ga at 1.86 Å (3 O), Ga at 1.88 Å (3 O), In at 2.17 Å (3 O), In at 2.26 Å (4 O)", "Bader_charge_e": -1.59}], "from_the_chosen_site_Å": 0.64, "film's_change": {"furthest_move": "O by 0.88 Å", "move_over_0.5_Å": "2 O, 1 Ga and 1 In", "bonds_broken": "2 In–O and 1 Ga–O", "bonds_made": "3 Ga–O"}, "atoms_within_3.5_Å_xyz": "N 0.00 0.00 0.00; Ga 1.27 0.21 1.34; Ga -1.69 -0.69 0.45; In 1.01 -1.07 -1.60; In -0.19 2.16 -0.66; O 1.73 1.88 -1.25; O 2.50 -1.11 0.91; O -2.76 -0.13 -0.93; O -2.25 0.33 1.96; O -1.05 1.43 -2.50; O 0.68 -0.33 2.97; O -0.80 -1.54 -2.61; O 2.25 1.78 1.44; O -2.14 -2.53 0.22; O -2.07 2.66 0.08; Ga -1.96 -0.11 -2.88", "its_own_atoms'_wavenumbers_cm⁻¹": [758, 593, 458], "formation_energy_eV": {"r²SCAN": 3.73, "HSE06": 3.46, "DD-PBE0": 3.0, "HISS": 3.13, "HSE06, relaxed": 3.43}, "of_which_the_images'_correction_in_r²SCAN_eV": 0.1, "to_add_for_a_free_energy_eV": {"against": "1 bar of N₂ and 0.2 bar of O₂", "100 °C": -0.04}}], "between_the_charges'_forms_in_r²SCAN_Å": {"+1 and 0": 1.6, "+1 and −1": 2.3, "0 and −1": 0.7}, "levels_from_the_conduction_edge_eV": {"(+1/−1)": {"r²SCAN": -0.86, "HSE06": -1.07, "DD-PBE0": -1.55, "HISS": -1.51, "HSE06, relaxed": -1.1}, "(+1/0)": {"r²SCAN": -0.83, "HSE06": -0.94, "DD-PBE0": -1.45, "HISS": -1.45, "HSE06, relaxed": -0.97}, "(0/−1)": {"r²SCAN": -0.88, "HSE06": -1.19, "DD-PBE0": -1.65, "HISS": -1.57, "HSE06, relaxed": -1.22}}, "those_levels_over_the_valence_edge_eV": {"(+1/−1)": {"r²SCAN": 0.71, "HSE06": 1.7, "DD-PBE0": 2.36, "HISS": 2.19, "HSE06, relaxed": 1.72}, "(+1/0)": {"r²SCAN": 0.73, "HSE06": 1.82, "DD-PBE0": 2.46, "HISS": 2.26, "HSE06, relaxed": 1.84}, "(0/−1)": {"r²SCAN": 0.69, "HSE06": 1.57, "DD-PBE0": 2.26, "HISS": 2.13, "HSE06, relaxed": 1.59}}, "correlation_energy_U,_the_second_electron's_level_less_the_first's_eV": {"r²SCAN": -0.04, "HSE06": -0.25, "DD-PBE0": -0.2, "HISS": -0.13, "HSE06, relaxed": -0.25}, "stablest_of_these_charges_at_the_conduction_edge,_before_any_hop": {"r²SCAN": "−1", "HSE06": "−1", "DD-PBE0": "−1", "HISS": "−1", "HSE06, relaxed": "−1"}, "those_methods_agree_on_it": true, "formation_energy_of_this_site's_bare_vacancy,_before_any_settling_elsewhere,_by_charge_eV": {"+2": {"r²SCAN": 3.03, "HSE06": 3.2, "DD-PBE0": 4.16, "HISS": 4.1, "HSE06, relaxed": 3.27}, "0": {"r²SCAN": 4.12, "HSE06": 3.93, "DD-PBE0": 4.04, "HISS": 4.42, "HSE06, relaxed": 3.94}}, "energy_of_filling_it_from_½N₂,_with_electrons_at_the_conduction_edge_eV": {"from charge 0 to −1": {"r²SCAN": -0.39, "HSE06": -0.48, "DD-PBE0": -1.04, "HISS": -1.29, "HSE06, relaxed": -0.51}, "from charge +2 to −1": {"r²SCAN": 0.7, "HSE06": 0.25, "DD-PBE0": -1.16, "HISS": -0.97, "HSE06, relaxed": 0.16}}, "note_on_the_runs": "A run of rough relaxations has up to four, with the time of all and the steps of the longest.", "run_times": ["rough r²SCAN relaxations of a search, in our DFT code, 33 runs (174 atoms): 99 to 4,570 s each on 4 vCPUs (AMD EPYC, Intel Xeon).", "relaxations with a learned potential, and not DFT, 2 runs (174 atoms): 5 to 6 s each on one shared H100.", "r²SCAN relaxation and single point, in our DFT code, 4 runs (174 atoms): 142 to 324 s each on 8 vCPUs (AMD EPYC).", "single points in HSE06, DD-PBE0, HISS, with the search for lower states, in our DFT code, 4 runs (174 atoms): 40 to 93 s each on one H100.", "HSE06 relaxation and single point, in our DFT code, 4 runs (174 atoms): 23 to 44 s each on one H100.", "r²SCAN force constants by finite differences, in our DFT code, 3 runs (174 atoms): 201 to 1,473 s each on 8 vCPUs (AMD EPYC, Intel Xeon).", "the molecule N₂ in each method, with its modes, in our DFT code (2 atoms): 301 s on 8 vCPUs (Intel Xeon).", "the molecule O₂ in each method, in our DFT code (2 atoms): 68 s on one H200.", "rough r²SCAN relaxations of a search, in our DFT code (174 atoms): 40 s on 8 vCPUs (AMD EPYC).", "single points in r²SCAN, HSE06, DD-PBE0, HISS, with the search for lower states, in our DFT code (174 atoms): 137 s on one H100.", "single points in HSE06, with the search for lower states, in our DFT code (174 atoms): 43 s on one H100."]}